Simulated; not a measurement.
{"formula": "Bi2MoO6", "space_group": "Cmce", "property": "refractive index and optical absorption", "method": {"name": "r²SCAN by independent particles, moved to HSE06's gap, without excitons, local fields, phonons or spin–orbit coupling", "program": "dft", "known_error": "In our tests on 54 crystals with direct gaps over 1.2 eV, it missed the refractive index measured below the gap by 3% on average, while Abbe numbers were about a quarter too high, and absorption near the edge was often only half the measured."}, "notes": ["If p, d or f levels of Bi form a band edge, spin–orbit coupling mixes them, which can brighten a weak or forbidden transition, though not one that parity forbids.", "The remaining notes are on the crystal's structure and ground state.", "A real form can lie above another if it is made at high pressure or temperature. DFT can also misrank two forms, as r²SCAN puts rutile above anatase, and hcp Co above bcc.", "The ground state's two gaps alone don't show whether spin–orbit coupling has inverted the bands."], "caution": "Some of these results are doubtful; see the notes after them.", "structure": {"cell": {"a": 5.374, "b": 16.633, "c": 5.387}, "sites": [["Bi", "8f", 0, 0.1726, 0.4769], ["Mo", "4a", 0, 0, 0], ["O", "8e", 0.25, 0.2499, 0.25], ["O", "8e", 0.25, 0.4813, 0.25], ["O", "8f", 0, 0.1099, 0.0767]], "relaxed_in": "r²SCAN", "starting_structure": "a calculated one from the Materials Project"}, "values": {"refractive_index_at_long_wavelengths": 2.73, "electronic_permittivity": 7.46, "refractive_index_at_589_nm": 3.02, "refractive_index_at_589_nm_by_polarisation": {"along a": 3.24, "along b": 2.88, "along c": 2.94}, "birefringence_at_long_wavelengths": 0.09, "birefringence_at_589_nm": 0.36, "abbe_number": null, "onset_of_direct_absorption_at_1_per_μm_eV": 1.29, "onset_above_band_gap_eV": 0.31, "onset_of_direct_absorption_at_10_per_μm_eV": 3.09, "direct_absorption_at_589_nm_per_μm": 2.4, "efficiency_of_an_ideal_solar_cell_0.5_μm_thick_by_direct_absorption_percent": 21.2}, "ground_state": {"method": "r²SCAN", "program": "dft", "energy_above_hull_meV_per_atom": 59, "magnetic_order": "none"}, "notes_on_the_results": {"notes": ["Every transition is moved up by 0.56 eV, which makes the least direct gap 1.18 eV, as in HSE06. The band gap in HSE06 is 0.98 eV, and without phonons nothing is absorbed between the two.", "The transition across r²SCAN's least direct gap, at Γ, is forbidden or nearly so: its Kane energy 2|p|²/m is under 0.01 eV. The first transition at that point whose mean Kane energy is 1 eV or more lies 0.92 eV higher.", "The polarisations' onsets lie close together: their spread, from where one reaches 1 per μm to where all do, is 0.05 eV.", "Up to 8 eV, the mean ε₂, smoothed, has peaks of 0.83 at 1.5 eV, 12 at 4.1 eV and 7.2 at 6.5 eV.", "Light of 589 nm lies above the direct gap, so the index there is the real part of a complex one, which we haven't tested and which can change fast with the wavelength. The mean index rises by 0.0973 from 656 to 486 nm, for an Abbe number of 20.9, which doesn't count, since the crystal absorbs at or near those wavelengths.", "Sunlight (AM1.5G) offers 49.4 mA/cm² above the band gap of 0.98 eV, of which a film 500 nm thick on a mirror, with no reflection at its front, absorbs 33.8. With only the radiative loss of a perfect absorber with that gap, a film's efficiency would be 21.2%.", "Spin–orbit coupling, which is left out, widens the least direct gap by 0.06 eV, and may move the onsets by as much.", "The onsets share the error of HSE06's gap. In our tests on 27 semiconductors to which it gave under 1 eV, HSE06 missed the measured gap by 0.2 eV on average.", "The remaining notes are on the crystal's structure and ground state.", "The crystal lies 59 meV per atom above another structure of this formula, a measured one (COD 9011351) in space group Pca2_1.", "In r²SCAN, a gap as narrow as this crystal's is often half the real one, or less."]}, "run_times": {"this_property": ["HSE06 single point with band energies (18 atoms, 75 k-points, bands at 3 k-points): 2.2 min on 16 vCPUs (AMD EPYC).", "HSE06 single point (18 atoms, 75 k-points): 73 s on 16 vCPUs (AMD EPYC).", "r²SCAN single point with independent-particle optics, 2 runs (18 atoms, 160 k-points): 44 s (1 k-point for the optics, 34 empty bands) and 7.0 min (63 empty bands) on 4 vCPUs (AMD EPYC).", "Together these used 85 vCPU-minutes."]}}